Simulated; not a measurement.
{"formula": "MnNi5S", "space_group": "P4/mmm", "property": "electric field gradients and quadrupole couplings", "method": {"name": "r²SCAN", "program": "our DFT code", "known_error": "In our tests on 74 crystals, none a known magnet or with a U, 83 quadrupole couplings lay typically 10% from the measured ones, but small ones can be far off, and in four salts with nearly degenerate d orbitals Fe's Mössbauer splittings were mostly 1.6 to 3 times too large."}, "notes": ["The gradients are for atoms at rest. Vzz is the tensor's principal value of largest size. A coupling is the size of eQVzz/h, for the isotope's tabulated quadrupole moment Q (Stone, IAEA, INDC(NDS)-0833, 2021). A site's number counts its element's sites in the structure's order.", "The gradients are those of the magnetic state, whose order, uneven filling of the orbitals or slight distortion can give a site a gradient or an asymmetry that the structure's symmetry forbids. Where it makes a site's atoms differ, the largest is given. An NQR line leaves out the hyperfine field of that order, which would split it.", "The remaining notes are on the crystal's structure and ground state.", "r²SCAN can give a metal moments that are too large, or that the real one lacks, and can choose the wrong order."], "caution": "Some of these results are doubtful; see the notes after them.", "values": {"sites": {"Mn": {"Vzz_1e21_V_per_m2": -0.57, "asymmetry": 0.0, "Vzz_axis": "along c", "isotope": "55Mn", "quadrupole_coupling_size_MHz": 4.52, "highest_NQR_line_MHz": 1.36}, "Ni1": {"Vzz_1e21_V_per_m2": null}, "Ni2": {"Vzz_1e21_V_per_m2": 2.44, "asymmetry": 0.73, "isotope": "61Ni", "quadrupole_coupling_size_MHz": 9.54, "highest_NQR_line_MHz": 5.18}, "S": {"Vzz_1e21_V_per_m2": 1.64, "asymmetry": 0.0, "isotope": "33S", "quadrupole_coupling_size_MHz": 2.75, "highest_NQR_line_MHz": 1.38}}}, "structure": {"cell": {"a": 3.571, "c": 6.308}, "sites": [["Mn", "1a", 0, 0, 0], ["Ni", "1c", 0.5, 0.5, 0], ["Ni", "4i", 0, 0.5, 0.2882], ["S", "1d", 0.5, 0.5, 0.5]], "relaxed_in": "r²SCAN", "starting_structure": "a calculated one from the Alexandria database"}, "ground_state": {"method": "r²SCAN", "program": "our DFT code", "energy_above_hull_meV_per_atom": 100, "magnetic_order": "antiferromagnetic"}, "notes_on_the_results": {"notes": ["In 10²¹ V/m², Vzz comes out as −0.16 (asymmetry 0.00) at Ni1. That isn't given as a value, since it changes much with the k-points.", "By Löwdin's projections, Mn's d orbitals hold 5.64 electrons, and dxy + dx²−y² − (dxz + dyz)/2 − dz² is −0.01, with z along the axis of Vzz. These counts move charge from anions to cations, so they compare only between sites with like neighbours, and to about 0.03 electron. A positive imbalance makes Vzz more positive, but uneven p orbitals, which aren't counted, often outweigh it.", "The gradient at Ni2 is less sure than the known error says. In our repeats of gradients over 0.3 × 10²¹ V/m² that passed our other checks, our DFT code's and VASP's sizes differed by over a quarter at 17 of 48 sites of Ni and 12 of 44 of Ir, against 4% of all others.", "At Ni2 and S, a coarser mesh of k-points may change the gradient by up to a quarter, or by 0.04 × 10²¹ V/m² where it is small."]}, "run_times": {"this_property": ["Our DFT code, r²SCAN single point with electric field gradients, 2 runs (14 atoms, spin-polarised): 25 s (588 k-points) and 41 s (1,176 k-points) on 16 vCPUs (AMD EPYC).", "Our DFT code, r²SCAN single point (14 atoms, 588 k-points, spin-polarised): 32 s on 16 vCPUs (AMD EPYC).", "Together these used 26 vCPU-minutes."]}}